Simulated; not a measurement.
{"formula": "CuZrTe2", "space_group": "P2_1/m", "property": "Bader charges", "method": {"name": "r²SCAN+rVV10, with Bader's analysis of the density", "program": "our DFT code", "known_error": "In our tests on over 100 crystals, our DFT code's and VASP's mean charges of an element differed by 0.01 e in the median, and by about 0.3 e at most, in perchlorates, where our DFT code's match a calculation with all the electrons."}, "notes": ["Sites are numbered by element in the order of the structure's list, and are given only where an element's atoms differ by 0.05 e or more.", "A Bader charge is not an oxidation state: in a salt it's usually smaller, and in an alloy it also counts how the atoms share the space.", "Our own script averages the atoms' charges, and gives any maximum of the density on a bond between two like atoms of a non-metal or metalloid to those atoms.", "Electrons between the atoms, as in an electride, count as an atom's unless the density has a maximum there.", "The values leave out spin–orbit coupling."], "caution": "The crystal's structure or ground state is in some doubt; see the notes after the results.", "values": {"mean_charges_e": {"Cu": 0.14, "Zr": 1.55, "Te": -0.85}, "charges_of_unlike_sites_e": {"Te1": -0.78, "Te2": -0.91}, "mean_basin_volumes_Å3": {"Cu": 14.8, "Zr": 15.9, "Te": 34.1}}, "structure": {"cell": {"a": 7.066, "b": 4, "c": 7.407, "beta": 109.02}, "sites": [["Cu", "2e", 0.1022, 0.25, 0.0936], ["Zr", "2e", 0.2989, 0.25, 0.5064], ["Te", "2e", 0.002, 0.25, 0.7253], ["Te", "2e", 0.4931, 0.25, 0.2192]], "relaxed_in": "r²SCAN+rVV10", "starting_structure": "a calculated one from the Alexandria database"}, "ground_state": {"method": "r²SCAN+rVV10", "program": "our DFT code", "energy_above_hull_meV_per_atom": 93, "magnetic_order": "antiferromagnetic"}, "notes_on_the_results": {"notes": ["The remaining notes are on the crystal's structure and ground state.", "DFT often gives a metal weak moments that the real one lacks, so this one's may not be real.", "In its magnetic order, a distortion strains the crystal by up to 0.4% and shifts atoms by up to 0.06 Å, which is averaged out in the structure that is given."]}, "run_times": {"this_property": ["Our DFT code, r²SCAN+rVV10 single point with Bader charges (16 atoms, 240 k-points, spin-polarised): 1.9 min on 16 vCPUs (AMD EPYC)."]}}